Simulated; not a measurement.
{"formula": "SrCu2Au10", "space_group": "Fmmm", "property": "plasma frequency and Fermi velocity", "method": {"name": "r²SCAN", "program": "The DFT code and BoltzTraP2 26.3.1", "known_error": "In our tests on 28 metals, its plasma frequencies missed the measured ones by 13% in the median and were mostly too high, most of all in the magnets Fe and FeSn, at 1.7 and 2.6 times the measured."}, "notes": ["BoltzTraP2 interpolated the bands from 2835 irreducible k-points. The sums over the Fermi surface are at 300 K, without spin–orbit coupling. The plasma frequency is Drude's, unscreened. All electrons are taken to have one mean free path λ, which isn't calculated. Correlations that make electrons heavier are left out."], "values": {"plasma_frequency_eV": 5.03, "rms_fermi_velocity_1e5_m_per_s": 8.74, "resistivity_times_mean_free_path_1e-16_ohm_m2": 18.0, "lowest_plasma_frequency_eV": 4.88, "highest_plasma_frequency_eV": 5.29, "resistivity_times_mean_free_path_along_best_axis_1e-16_ohm_m2": 17.0, "resistivity_times_mean_free_path_along_worst_axis_1e-16_ohm_m2": 18.7}, "structure": {"cell": {"a": 5.433, "b": 13.206, "c": 13.239}, "sites": [["Sr", "4a", 0, 0, 0], ["Cu", "8d", 0.25, 0, 0.25], ["Au", "8e", 0.25, 0.25, 0], ["Au", "16m", 0, 0.1057, 0.3852], ["Au", "16m", 0, 0.1651, 0.179]], "relaxed_in": "r²SCAN", "starting_structure": "a calculated one from the Alexandria database"}, "ground_state": {"method": "r²SCAN", "program": "dft", "energy_above_hull_meV_per_atom": 14, "magnetic_order": "none"}, "notes_on_the_results": {"notes": ["The plasma frequency is 5.29 eV along c, 4.90 along b and 4.88 along a, with a root mean square of 5.03. On their own k-mesh, these sums have 0.23 states per eV and atom at the Fermi level.", "The resistivity times λ is 17.0 × 10⁻¹⁶ Ω m² along c, 18.3 along a and 18.7 along b, with a harmonic mean of 18.0."]}, "run_times": {"this_property": ["r²SCAN single point with band energies, 13 runs (13 atoms, 180 k-points): from 11 s (bands at 160 k-points) to 64 s (bands at 320 k-points) on 16 vCPUs, summing to 8.1 min.", "BoltzTraP2, band interpolation and Boltzmann transport, 5 runs (13 atoms): from 6 s (5 bands, 69 irreducible k-points) to 46 s (6 bands, 2,835 irreducible k-points) on 4 vCPUs (AMD EPYC), summing to 85 s.", "Together these used 2.2 vCPU-hours."]}}